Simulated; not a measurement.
{"formula": "MgSe2O7", "space_group": "P-1", "property": "electric field gradients and quadrupole couplings", "method": {"name": "r²SCAN", "program": "dft", "known_error": "In our tests on 74 crystals, 83 quadrupole couplings of various elements lay typically 10% from the measured ones, and within 25% four times in five, though small ones can be far off."}, "notes": ["The gradients are for atoms at rest. Vzz is the tensor's principal value of largest size. A coupling is the size of eQVzz/h, for the isotope's tabulated quadrupole moment Q (Stone, IAEA, INDC(NDS)-0833, 2021). A site's number counts its element's sites in the structure's order.", "The remaining notes are on the crystal's structure and ground state.", "The gap in r²SCAN is typically 20 to 30% too narrow, by our tests."], "caution": "Some of these results are doubtful; see the notes after them.", "structure": {"cell": {"a": 5.083, "b": 7.371, "c": 8.407, "alpha": 92.03, "beta": 93.56, "gamma": 106.75}, "sites": [["Mg", "1a", 0, 0, 0], ["Mg", "1h", 0.5, 0.5, 0.5], ["Se", "2i", 0.0346, 0.6481, 0.2687], ["Se", "2i", 0.3753, 0.7555, 0.8112], ["O", "2i", 0.1179, 0.8316, 0.1636], ["O", "2i", 0.1318, 0.3302, 0.5775], ["O", "2i", 0.1567, 0.876, 0.8171], ["O", "2i", 0.2, 0.5211, 0.8691], ["O", "2i", 0.2925, 0.5649, 0.3031], ["O", "2i", 0.3801, 0.193, 0.0484], ["O", "2i", 0.4604, 0.7313, 0.6313]], "relaxed_in": "r²SCAN", "starting_structure": "a guess, made by putting other elements into another crystal's structure, and relaxing or resizing it with learned potentials"}, "values": {"sites": {"Mg1": {"Vzz_1e21_V_per_m2": 0.35, "asymmetry": 0.4, "Vzz_axis": "at 78° to its shortest bond (to O)", "isotope": "25Mg", "quadrupole_coupling_size_MHz": 1.69, "highest_NQR_line_MHz": 0.493}, "Mg2": {"Vzz_1e21_V_per_m2": 0.45, "asymmetry": 0.21, "Vzz_axis": "at 81° to its shortest bond (to O)", "isotope": "25Mg", "quadrupole_coupling_size_MHz": 2.15, "highest_NQR_line_MHz": 0.639}, "Se1": {"Vzz_1e21_V_per_m2": 14.1, "asymmetry": 0.06}, "Se2": {"Vzz_1e21_V_per_m2": 15.1, "asymmetry": 0.11}, "O1": {"Vzz_1e21_V_per_m2": 18.2, "asymmetry": 0.18, "isotope": "17O", "quadrupole_coupling_size_MHz": 11.3, "highest_NQR_line_MHz": 3.36}, "O2": {"Vzz_1e21_V_per_m2": 18.3, "asymmetry": 0.17, "isotope": "17O", "quadrupole_coupling_size_MHz": 11.4, "highest_NQR_line_MHz": 3.39}, "O3": {"Vzz_1e21_V_per_m2": 18.3, "asymmetry": 0.09, "isotope": "17O", "quadrupole_coupling_size_MHz": 11.3, "highest_NQR_line_MHz": 3.39}, "O4": {"Vzz_1e21_V_per_m2": 16.5, "asymmetry": 0.95, "isotope": "17O", "quadrupole_coupling_size_MHz": 10.2, "highest_NQR_line_MHz": 2.73}, "O5": {"Vzz_1e21_V_per_m2": 18.1, "asymmetry": 0.1, "isotope": "17O", "quadrupole_coupling_size_MHz": 11.2, "highest_NQR_line_MHz": 3.36}, "O6": {"Vzz_1e21_V_per_m2": 18.3, "asymmetry": 0.18, "isotope": "17O", "quadrupole_coupling_size_MHz": 11.4, "highest_NQR_line_MHz": 3.38}, "O7": {"Vzz_1e21_V_per_m2": 18.3, "asymmetry": 0.2, "isotope": "17O", "quadrupole_coupling_size_MHz": 11.3, "highest_NQR_line_MHz": 3.37}}}, "ground_state": {"method": "r²SCAN", "program": "dft", "energy_above_hull_meV_per_atom": 17, "magnetic_order": "none"}, "notes_on_the_results": {"notes": ["Where the asymmetry is near 1, Vzz's sign and axis say little."]}, "run_times": {"this_property": ["r²SCAN single point with electric field gradients (20 atoms, 150 k-points): 13 s on 16 vCPUs (AMD EPYC)."]}}